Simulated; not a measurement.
{"formula": "Al2(HPO3)3", "space_group": "P6_3/m", "property": "elastic stiffness", "method": {"name": "r²SCAN, from the stresses under strains of about 1% with the atoms relaxed, at 0 K", "program": "dft", "known_error": "In our tests of r²SCAN on semiconductors and insulators without moments, the bulk modulus was typically 6% from the measured one (167 crystals), and the shear modulus 4%, mostly too high (57)."}, "notes": ["The constants are the independent ones, in Voigt's notation, with x along a and y in the plane of a and b.", "The first three moduli are a polycrystal's, as Hill's means of Reuss's and Voigt's bounds, and they give the sound speeds and the Debye temperature. The hydrostatic bulk modulus is a single crystal's, in the limit of zero pressure. The minimum conductivity is Cahill's estimate of what vibrations alone would carry in the same solid fully disordered, at high temperature, and isn't the crystal's.", "An elastically stable crystal can still have unstable vibrations.", "The remaining notes are on the crystal's structure and ground state.", "The gap in r²SCAN is typically 20 to 30% too narrow, by our tests."], "caution": "Some of these results are doubtful; see the notes after them.", "values": {"bulk_modulus_GPa": 38.5, "shear_modulus_GPa": 27.9, "young_modulus_GPa": 67.4, "poisson_ratio": 0.21, "elastically_stable": true, "elastic_constants_GPa": {"C11": 47.0, "C12": 21.0, "C13": 14.0, "C33": 211, "C44": 35.8}, "density_g_per_cm3": 2.56, "hydrostatic_bulk_modulus_GPa": 32.2, "bulk_modulus_bounds_GPa": [32.2, 44.7], "shear_modulus_bounds_GPa": [21.8, 34.0], "universal_anisotropy_index": 3.2, "bulk_over_shear_modulus": 1.38, "young_moduli_along_x_y_z_GPa": [37.3, 37.3, 205], "linear_compressibilities_along_x_y_z_per_TPa": [14.1, 14.1, 2.87], "longitudinal_sound_speed_km_per_s": 5.44, "transverse_sound_speed_km_per_s": 3.3, "mean_sound_speed_km_per_s": 3.65, "debye_temperature_K": 485, "minimum_lattice_thermal_conductivity_W_per_m_K": 1.3}, "structure": {"cell": {"a": 7.878, "c": 7.105}, "sites": [["Al", "4f", "1/3", "2/3", 0.0555], ["H", "6h", 0.0152, 0.1764, 0.25], ["P", "6h", 0.3612, 0.0495, 0.25], ["O", "6h", 0.1367, 0.5175, 0.25], ["O", "12i", 0.1654, 0.7217, 0.571]], "relaxed_in": "r²SCAN", "starting_structure": "a measured one from the Crystallography Open Database"}, "ground_state": {"method": "r²SCAN", "program": "dft", "energy_above_hull_meV_per_atom": 0, "magnetic_order": "none"}, "notes_on_the_results": {"notes": ["The crystal is so anisotropic that its polycrystal's moduli are only a rough guide."]}, "run_times": {"this_property": ["r²SCAN relaxation in a fixed cell for the elastic constants, 5 runs (34 atoms, 4×4×4 k-mesh): from 9 s (2 steps) to 36 s (5 steps) on 16 vCPUs (AMD EPYC), summing to 1.8 min."]}}